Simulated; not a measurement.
{"formula": "Ag2ZnSiS4", "space_group": "Pc", "property": "Seebeck coefficient against doping and temperature", "of": {"carriers": "electrons"}, "method": {"name": "Boltzmann equation at a constant relaxation time, on r²SCAN's bands with spin–orbit coupling", "program": "The DFT code and BoltzTraP2 26.3.1", "known_error": "In our only tests with gaps over 1 eV in r²SCAN, on three oxides and TiCoSb, whose gaps reach 2.2 eV, it fell short of all 14 measured coefficients, typically by a third."}, "notes": ["BoltzTraP2 interpolated the bands from 178 k-points that symmetry leaves distinct, and misses further points near the edges by about 3 meV.", "Each mass is that of one parabolic band with as many electrons and the same conductivity or Seebeck coefficient.", "The values without an axis are for grains of all orientations side by side. In so low a symmetry the axes are the conductivity's principal ones, which are found anew at each doping and temperature.", "While one sign of carrier conducts, the coefficient depends on how the relaxation time changes with energy, and not on its length. The second set of values has scattering in proportion to the density of states, which in doped crystals missed measurements by more, nearly always falling short, and sometimes had the wrong sign.", "The highest power factor is sought among the dopings of 10¹⁷ to 10²¹ per cm³ that give the coefficient the carriers' own sign, and leave the Fermi level within 0.5 eV of the gap.", "Doping only moves the Fermi level in the static crystal's bands, which is crude at 10²¹ per cm³. Phonon drag and polarons are left out, and whether the crystal can be so doped or so heated isn't calculated.", "The remaining notes are on the crystal's structure and ground state.", "r²SCAN puts Cu's and Ag's filled d levels too high, so such a compound's gap is typically 0.6 to 1.1 eV too narrow, and can close."], "caution": "Some of these results are doubtful; see the notes after them.", "values": {"net_doping_per_cm3": [1e+18, 1e+19, 1e+20, 1e+21], "seebeck_coefficient_microvolt_per_K": {"300 K": [-305, -129, -35, null], "600 K": [-396, -206, -68, null], "900 K": [-451, -258, -98, null]}, "seebeck_coefficient_with_scattering_by_density_of_states_microvolt_per_K": {"300 K": [-255, -91, -16, null], "600 K": [-342, -157, -33, null], "900 K": [-394, -203, -52, null]}, "seebeck_coefficient_by_axis_microvolt_per_K": {"best conducting": {"300 K": [-305, -129, -35, null], "600 K": [-396, -206, -68, null], "900 K": [-450, -257, -97, null]}, "second": {"300 K": [-305, -130, -35, null], "600 K": [-396, -207, -69, null], "900 K": [-452, -259, -100, null]}, "third": {"300 K": [-305, -129, -34, null], "600 K": [-395, -206, -67, null], "900 K": [-449, -256, -97, null]}}, "conductivity_over_relaxation_time_1e18_per_ohm_m_s": {"300 K": [0.12, 1.2, 9.6, null], "600 K": [0.11, 1.1, 9.5, null], "900 K": [0.11, 1.0, 9.1, null]}, "conductivity_over_relaxation_time_by_axis_1e18_per_ohm_m_s": {"best conducting": {"300 K": [0.13, 1.3, 11, null], "600 K": [0.12, 1.2, 10, null], "900 K": [0.12, 1.1, 10, null]}, "second": {"300 K": [0.12, 1.1, 9.6, null], "600 K": [0.11, 1.1, 9.4, null], "900 K": [0.1, 1.0, 9.2, null]}, "third": {"300 K": [0.11, 1.1, 8.7, null], "600 K": [0.1, 1.0, 8.5, null], "900 K": [0.096, 0.95, 8.2, null]}}, "fermi_level_above_the_conduction_band_bottom_eV": {"300 K": [-0.02, 0.06, 0.3, null], "600 K": [-0.11, 0.03, 0.29, null], "900 K": [-0.21, -0.02, 0.28, null]}, "conductivity_mass_in_electron_masses": {"300 K": [0.24, 0.24, 0.29, null], "600 K": [0.25, 0.26, 0.3, null], "900 K": [0.27, 0.27, 0.31, null]}, "seebeck_mass_in_electron_masses": {"300 K": [0.23, 0.23, 0.25, null], "600 K": [0.23, 0.24, 0.25, null], "900 K": [0.24, 0.24, 0.25, null]}, "highest_power_factor_over_relaxation_time_1e10_W_per_m_K2_s": {"300 K": 1.9, "600 K": 5.3, "900 K": 9.4}, "doping_at_that_power_factor_per_cm3": {"300 K": 9e+18, "600 K": 3e+19, "900 K": 5e+19}, "seebeck_coefficient_at_that_power_factor_microvolt_per_K": {"300 K": -137, "600 K": -136, "900 K": -138}, "gap_of_these_bands_eV": 2.24}, "structure": {"cell": {"a": 6.427, "b": 6.551, "c": 10.162, "beta": 128.79}, "sites": [["Ag", "2a", 0, 0.1533, 0], ["Ag", "2a", 0.2337, 0.3202, 0.7472], ["Zn", "2a", 0.7421, 0.3143, 0.2419], ["Si", "2a", 0.4978, 0.1838, 0.4949], ["S", "2a", 0.1528, 0.1996, 0.4813], ["S", "2a", 0.4096, 0.3156, 0.2731], ["S", "2a", 0.6123, 0.1267, 0.0072], ["S", "2a", 0.8165, 0.3403, 0.7187]], "relaxed_in": "r²SCAN", "starting_structure": "a calculated one from the Materials Project"}, "ground_state": {"method": "r²SCAN", "program": "dft", "energy_above_hull_meV_per_atom": 0, "magnetic_order": "none"}, "notes_on_the_results": {"notes": ["The bands have a gap of 2.24 eV, against a gap of 2.25 eV without spin–orbit coupling.", "Within 0.3 eV of their bottom, the conduction bands have minima at Γ (one valley).", "A null Seebeck coefficient at one doping is where the Fermi level would lie over 0.5 eV beyond the gap, which wasn't calculated."]}, "run_times": {"this_property": ["r²SCAN+SOC single point with band energies, 3 runs (16 atoms, 36 k-points): from 64 s (bands at 39 k-points) to 6.9 min (bands at 133 k-points) on 16 vCPUs, summing to 9.2 min.", "BoltzTraP2, band interpolation and Boltzmann transport (16 atoms, 22 bands, 178 irreducible k-points): 6 s on 4 vCPUs (AMD EPYC).", "BoltzTraP2, band interpolation and search for valleys (16 atoms, 22 bands, 178 irreducible k-points): 4 s on 4 vCPUs (AMD EPYC).", "Together these used 2.5 vCPU-hours."]}}